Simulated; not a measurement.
{"formula": "Gd", "space_group": "Fm-3m", "property": "plasma frequency and Fermi velocity", "method": {"name": "r²SCAN", "program": "The DFT code and BoltzTraP2 26.3.1", "known_error": "In our tests on 28 metals, its plasma frequencies missed the measured ones by 13% in the median and were mostly too high, most of all in the magnets Fe and FeSn, at 1.7 and 2.6 times the measured."}, "notes": ["BoltzTraP2 interpolated the bands from 420 irreducible k-points. The sums over the Fermi surface are at 300 K, without spin–orbit coupling, averaged over magnetic domains. The plasma frequency is Drude's, unscreened. All electrons are taken to have one mean free path λ, which isn't calculated. Correlations that make electrons heavier are left out.", "These are the figures of the magnetic order that is given, and can change much with that order.", "The remaining notes are on the crystal's structure and ground state.", "r²SCAN can choose the wrong magnetic order in a metal."], "caution": "The crystal's structure or ground state is in some doubt; see the notes after the results.", "structure": {"cell": {"a": 5.184}, "sites": [["Gd", "4a", 0, 0, 0]], "relaxed_in": "r²SCAN", "starting_structure": "a calculated one from the Materials Project"}, "values": {"plasma_frequency_eV": 2.8, "rms_fermi_velocity_1e5_m_per_s": 3.34, "resistivity_times_mean_free_path_1e-16_ohm_m2": 22.4}, "ground_state": {"method": "r²SCAN", "program": "dft", "energy_above_hull_meV_per_atom": 64, "magnetic_order": "antiferromagnetic"}, "notes_on_the_results": {"notes": ["On their own k-mesh, these sums have 0.93 states per eV and atom at the Fermi level.", "The remaining notes are on the crystal's structure and ground state.", "Another structure of this formula, a measured one (COD 9010991) in space group P6_3/mmc, lies 64 meV per atom below the crystal.", "In its magnetic order, a distortion strains the crystal by up to 0.5% and shifts atoms by up to 0.08 Å, which is averaged out in the structure that is given."]}, "run_times": {"this_property": ["r²SCAN single point with band energies, 5 runs (4 atoms, 2,000 k-points, spin-polarised): from 17 s (bands at 72 k-points) to 27 s (bands at 320 k-points) on 16 vCPUs (AMD EPYC), summing to 1.9 min.", "BoltzTraP2, band interpolation and Boltzmann transport, 3 runs (4 atoms, 10 bands): from 5 s (72 irreducible k-points) to 7 s (420 irreducible k-points) on 4 vCPUs (AMD EPYC), summing to 18 s.", "Together these used 31 vCPU-minutes."]}}